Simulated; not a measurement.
{"formula": "RbKIn2Te4", "space_group": "I422", "property": "orbital make-up of the electronic states", "method": {"name": "r²SCAN+rVV10, with Löwdin's projections of the states", "program": "our DFT code", "known_error": "In our tests on 61 crystals, our DFT code and VASP agreed within 0.05 eV on a centre and 1 point on a share nine times in ten, but another choice of orbitals often changes a share by 10 to 60% of itself, and typically moves a centre by 0.1 eV, or by 0.3 for an early metal's d and 0.7 for a metal's p."}, "notes": ["Our DFT code projects the states on free atoms' orbitals, made orthogonal by Löwdin's method, and our own script averages over energy, so counts and shares are approximate.", "A shell's centre is the mean energy of the middle 80% of its filled states, over all its element's atoms, and its marks are the means around their 10% and 90% points. Its count includes its share of the bonds, so a formally empty shell has one too.", "Energies are from the valence-band top, and states are counted down to −17 eV. A shell may have gaps between its marks, so its centre is a mean and needn't be a level. Weight in a distant band can pull a mark far out, and the centre too.", "The shares of the highest filled and the lowest empty state are means over any states that are degenerate with them. Those within 0.3 eV can differ, since a flatter band nearby can outweigh that state.", "The rest of the states lies in shells that aren't named, such as most elements' outer s, or in no orbital, as between the atoms. Most metals' empty p shells aren't projected on, so their neighbours' counts and shares take in part of that weight.", "These states are calculated without spin–orbit coupling, which would split In 5p, Rb 4p and Te 5p.", "The remaining notes are on the crystal's structure and ground state.", "The gap in r²SCAN+rVV10 is typically 20 to 30% too narrow, by our tests.", "With spin–orbit coupling a gap in r²SCAN+rVV10 is usually too narrow, so it needn't be nearer the real one than the gap without."], "values": {"filled_shells": {"Rb 4p": {"electrons_per_atom": 6.0, "centre_eV": -10.87, "lower_mark_eV": -11.1, "upper_mark_eV": -10.3}, "K 3p": {"electrons_per_atom": 6.0, "centre_eV": -13.89, "lower_mark_eV": -14.0, "upper_mark_eV": -13.8}, "In 5s": {"electrons_per_atom": 1.1, "centre_eV": -5.37, "lower_mark_eV": -10.7, "upper_mark_eV": -3.7}, "In 5p": {"electrons_per_atom": 1.7, "centre_eV": null, "lower_mark_eV": null, "upper_mark_eV": -1.1}, "Te 5s": {"electrons_per_atom": 1.7, "centre_eV": -10.18, "lower_mark_eV": -11.1, "upper_mark_eV": -7.2}, "Te 5p": {"electrons_per_atom": 4.6, "centre_eV": -1.49, "lower_mark_eV": -3.9, "upper_mark_eV": -0.5}}, "shares_within_0.3_eV_of_the_valence_band_top_percent": {"Te 5p": 96, "In 5p": 2, "Te 5s": 1, "the rest": 2}, "shares_within_0.3_eV_of_the_conduction_band_bottom_percent": {"In 5s": 46, "Te 5p": 43, "In 5p": 2, "Te 5s": 1, "the rest": 9}, "shares_of_the_highest_filled_state_percent": {"Te 5p": 97, "In 5p": 1, "the rest": 2}, "shares_of_the_lowest_empty_state_percent": {"In 5s": 49, "Te 5p": 41, "the rest": 10}}, "structure": {"cell": {"a": 8.717, "c": 7.362}, "sites": [["Rb", "2a", 0, 0, 0], ["K", "2b", 0, 0, 0.5], ["In", "4c", 0, 0.5, 0], ["Te", "8j", 0.1741, 0.6741, 0.25]], "relaxed_in": "r²SCAN+rVV10", "starting_structure": "a calculated one from the Open Quantum Materials Database"}, "ground_state": {"method": "r²SCAN+rVV10", "program": "our DFT code", "energy_above_hull_meV_per_atom": 2, "magnetic_order": "none"}, "notes_on_the_results": {"notes": ["Part of In 5p lies far down, among the s bands, which pull its lower mark down to −10.4 eV, and can pull its centre too, which comes out at −4.08 eV, so neither is given as a value.", "The highest energy at which Rb 4p holds most of the states is −10.69 eV, with no empty range between that and the next filled states. The highest energy at which K 3p holds most of the states is −13.79 eV, and the next band begins 2.50 eV above that."]}, "run_times": {"this_property": ["Our DFT code, r²SCAN+rVV10 single point with density of states (8 atoms, 5×5×5 k-mesh, 10×10×10 k-mesh for the density of states): 40 s on 16 vCPUs (Intel Xeon)."]}}